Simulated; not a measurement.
{"reaction": "[Zr(SH)4]2 → 2 Zr(SH)4", "what": "Splitting the dimer of tetrakis(sulfanyl)zirconium, in the gas", "ligands": {"SH": "sulfanyl"}, "about": "Each species is calculated as one uncharged molecule in vacuum, in its lowest form found, whatever its form in a real solid, liquid or vapour. Molecules are chosen to fill series, and some have never been made.", "series": ["Splitting the dimer of M(SH)4, in the gas", "Splitting the dimer of ZrZ4, in the gas"], "method": {"program": "The DFT code, in Gaussian basis sets, with all electrons and scalar relativity (X2C).", "structures": "Shapes, conformers and spins were searched with the learned potential OrbMol-v2. The lowest few of each spin were then relaxed in PBE0-D3(BJ), which also gave the harmonic vibrations. That used x2c-TZVPPall on C and H, and the energies' basis on other atoms.", "energies": "Single points on those structures, each with a search for lower electronic states, in x2c-TZVPPall (quadruple zeta from K on) with added diffuse functions, and with no counterpoise correction. Open shells are unrestricted, and so is a singlet where that lowers it. Each species has the spin that is lowest in ωB97M-V, which is the main method. ωB97M(2) is a double hybrid.", "CCSD(T)": "On restricted Hartree–Fock orbitals, in x2c-TZVPPall, plus MP2's change on going to x2c-QZVPPall with added diffuse functions. Hf to Hg instead have cc-pwCVTZ-PP and cc-pwCVQZ-PP, with core potentials. The valence is correlated, with any shells just under it, and the rest is frozen. It isn't extrapolated to a complete basis.", "thermal_terms": "An ideal gas at 1 bar, of rigid rotors with PBE0-D3(BJ)'s unscaled harmonic vibrations. The entropy of modes under about 100 cm⁻¹ is damped by Grimme's formula. Only one conformer counts, so entropies and free energies of floppy molecules are rough. All the methods share these terms, and the spin–orbit shift.", "charges_and_bond_orders": "Intrinsic charges and spin populations come from the DFT code's own form of intrinsic atomic orbitals, and bond orders are Wiberg–Mayer indices in similar orbitals.", "spin_orbit_coupling": "Its shift is that of self-consistent two-component PBE0, in a triple-zeta basis with spin–orbit core potentials on heavy atoms. A light degenerate radical has its first-order lowering instead, and a free F, Cl or Br atom has its hydride's shift plus that lowering (an atom's from the DFT code's built-in PBE atom)."}, "check_against_measurements": "This reaction counts as unchecked, as the check had too few cases like it. On 20 measured enthalpies of splitting dimers (halides of Li, Na, K, Al, Ga, In, Sn and Fe, and Al2Me6), ωB97M-V is off by a mean of 5 kJ/mol (3.1%), and passes the marks that were set beforehand.", "check_of_the_search": "Of 139 random reactions that were searched again, with 2.5 times the effort and other random starts, 0 of 263 species and 2 of 32 saddles came out over 4 kJ/mol lower. The largest fall in a barrier was 41 kJ/mol (13%). The reaction enthalpies moved by a mean of 0.1 kJ/mol (0.04%). That leaves out 1 whose repeat hadn't ended.", "products_less_reactants": {"enthalpy_at_298_K_kJ_per_mol": {"ωB97M-V": 144.2, "PBE0-D3(BJ)": 148.2, "r²SCAN-D4": 123.1, "ωB97M(2)": 151.6, "CCSD(T)": 146.8}, "agreement": "The 5 values agree on its sign. They span 28 kJ/mol, or 20% of ωB97M-V's.", "its_parts_kJ_per_mol": {"ωB97M-V electronic energy": 154.2, "spin–orbit shift": -0.1, "PBE0-D3(BJ) zero-point energy": -13.5, "heating to 298 K": 3.6}, "PBE0-D3(BJ)_entropy_at_298_K_J_per_mol_K": 221, "ωB97M-V_Gibbs_energy_at_1_bar_kJ_per_mol": {"298 K": 78, "500 K": 34, "700 K": -9}, "D3(BJ)_dispersion's_part_of_PBE0's_value_kJ_per_mol": 43.9}, "ceilings_on_the_rate": {"method": "A rough ceiling, as no path was searched: the equilibrium constant, times the rate at which the two products would rejoin if every collision of hard spheres 5 Å across did so, and at most kT/h. A barrier to rejoining, a change of spin or the need to line up makes the real rate lower, perhaps by powers of ten. It's the forward rate alone, in the high-pressure limit, so a small molecule at a reactor's pressure can be far slower, and a surface far faster. The rates aren't checked against measurements, and an error of 10 kJ/mol changes one 8-fold at 300 °C. The methods share their entropies, whose error can be tenfold too, and isn't in the spread.", "200 °C": {"log10_of_the_rate_per_s": {"ωB97M-V": 4.9, "PBE0-D3(BJ)": 4.4, "r²SCAN-D4": 7.2, "ωB97M(2)": 4.1, "CCSD(T)": 4.6}, "spread_across_methods_in_powers_of_ten": 3.1, "in_ωB97M-V": {"set_by": "the products' parting", "ΔH_kJ_per_mol": 143, "log10_of_the_prefactor_of_exp(−ΔH/RT)_per_s": 20.6}}, "300 °C": {"log10_of_the_rate_per_s": {"ωB97M-V": 7.6, "PBE0-D3(BJ)": 7.2, "r²SCAN-D4": 9.5, "ωB97M(2)": 6.9, "CCSD(T)": 7.3}, "spread_across_methods_in_powers_of_ten": 2.6, "in_ωB97M-V": {"set_by": "the products' parting", "ΔH_kJ_per_mol": 141, "log10_of_the_prefactor_of_exp(−ΔH/RT)_per_s": 20.5}}, "400 °C": {"log10_of_the_rate_per_s": {"ωB97M-V": 9.5, "PBE0-D3(BJ)": 9.1, "r²SCAN-D4": 11.1, "ωB97M(2)": 8.9, "CCSD(T)": 9.2}, "spread_across_methods_in_powers_of_ten": 2.2, "in_ωB97M-V": {"set_by": "the products' parting", "ΔH_kJ_per_mol": 140, "log10_of_the_prefactor_of_exp(−ΔH/RT)_per_s": 20.3}}}, "species": [{"species": "[Zr(SH)4]2", "name": "tetrakis(sulfanyl)zirconium dimer", "formula": "H8S8Zr2", "spin": "singlet", "starts_relaxed": {"by the learned potential": 108, "by DFT, until clearly higher": 7}, "in_PBE0-D3(BJ)": {"bonds_to_the_centre": [{"ligand": "SH", "count": 3, "distances_Å": {"Zr–S": 2.445}, "bond_order": 1.05, "relaxed_force_constant_N_per_m": 175, "ligand's_intrinsic_charge_e": -0.29}, {"ligand": "SH", "count": 1, "distances_Å": {"Zr–S": 2.46}, "bond_order": 1.03, "relaxed_force_constant_N_per_m": 169, "ligand's_intrinsic_charge_e": -0.32}, {"ligand": "SH", "count": 1, "binds": "bridging", "distances_Å": {"Zr–S": [2.549, 2.745]}, "sum_of_those_bonds'_orders": 1.17, "ligand's_intrinsic_charge_e": -0.2}, {"ligand": "SH", "count": 1, "binds": "bridging", "distances_Å": {"Zr–S": [2.659, 2.684]}, "sum_of_those_bonds'_orders": 1.05, "ligand's_intrinsic_charge_e": -0.24}, {"ligand": "SH", "count": 1, "distances_Å": {"Zr–S": 2.423}, "bond_order": 1.09, "relaxed_force_constant_N_per_m": 193, "ligand's_intrinsic_charge_e": -0.26}, {"ligand": "SH", "count": 1, "binds": "bridging", "distances_Å": {"Zr–S": [2.485, 2.869]}, "sum_of_those_bonds'_orders": 1.19, "ligand's_intrinsic_charge_e": -0.2}], "angles_degrees": {"S–Zr–S": [67, 73, 76, 82, 85, 87, 89, 97, 102, 103, 105, 108, 146, 152, 168]}, "distance_between_the_centres_Å": 3.524, "bond_order_between_the_centres": 0.05, "centre's_charge_e": {"intrinsic": 1.01, "Bader": 2.17}, "dipole_moment_D": 2.27, "highest_filled_level_eV": -7.52, "orbital_gap_eV": 4.37, "zero_point_energy_kJ_per_mol": 194.9, "entropy_at_298_K_J_per_mol_K": 652, "strongest_harmonic_infrared_bands_[cm⁻¹,km/mol]": [[330, 71], [338, 69], [350, 136], [366, 53], [418, 68]], "atoms_Å": "Zr 0.000 0.000 0.000; S 1.279 1.451 1.494; H 0.135 2.086 1.819; S -0.242 -2.046 1.309; H 0.103 -1.398 2.437; S -2.310 0.839 -0.094; H -2.749 -0.088 0.777; S -0.989 0.156 -5.142; H -1.958 0.208 -4.208; Zr 0.768 0.161 -3.435; S -0.195 -1.775 -2.085; H -1.482 -1.671 -2.457; S 2.314 -0.307 -1.323; H 2.900 0.898 -1.212; S 2.823 0.338 -4.707; H 2.114 0.904 -5.710; S 0.087 2.065 -1.990; H -1.160 2.192 -2.480"}}, {"species": "Zr(SH)4", "name": "tetrakis(sulfanyl)zirconium", "formula": "H4S4Zr", "spin": "singlet", "starts_relaxed": {"by the learned potential": 32, "by DFT, until clearly higher": 3}, "in_PBE0-D3(BJ)": {"bonds_to_the_centre": [{"ligand": "SH", "count": 4, "distances_Å": {"Zr–S": 2.423}, "bond_order": 1.1, "relaxed_force_constant_N_per_m": 191, "ligand's_intrinsic_charge_e": -0.27}], "angles_degrees": {"S–Zr–S": [109, 110]}, "centre's_charge_e": {"intrinsic": 1.08, "Bader": 2.14}, "dipole_moment_D": 0.0, "highest_filled_level_eV": -7.9, "orbital_gap_eV": 5.44, "zero_point_energy_kJ_per_mol": 90.7, "entropy_at_298_K_J_per_mol_K": 437, "strongest_harmonic_infrared_bands_[cm⁻¹,km/mol]": [[219, 31], [357, 109], [390, 62], [496, 90], [2659, 24]], "atoms_Å": "Zr 0.000 0.000 0.000; S -1.663 1.760 0.078; H -0.680 2.622 0.410; S -0.940 -1.926 -1.129; H -1.676 -2.170 -0.023; S 1.961 0.744 -1.212; H 1.140 1.240 -2.162; S 0.646 -0.577 2.262; H 1.223 -1.696 1.775"}}], "notes_on_the_results": {"remarks": ["The dimer is bridged by 3 SH."]}, "run_times": ["search over shapes, conformers and spins, with the learned potential OrbMol-v2, 2 runs (9 to 18 atoms): 73 to 546 s each on 4 vCPUs (AMD EPYC).", "PBE0-D3(BJ) relaxations and vibrations, in the DFT code (18 atoms): 3,264 s on 16 vCPUs (AMD EPYC).", "single points in four functionals, with PBE0's charges and bond orders, in the DFT code (18 atoms): 158 s on 16 vCPUs (AMD EPYC).", "PBE0-D3(BJ) relaxations and vibrations, in the DFT code (9 atoms): 849 s on 4 vCPUs (Intel Xeon).", "single points in four functionals, with PBE0's charges and bond orders, in the DFT code (9 atoms): 153 s on 4 vCPUs (Intel Xeon).", "PBE0 single points without and with spin–orbit coupling, in the DFT code (18 atoms): 51 s on 8 vCPUs (AMD EPYC).", "CCSD(T) in a triple-zeta basis, and MP2 in a quadruple-zeta one, in the DFT code (18 atoms): 41 s on one H200.", "PBE0 single points without and with spin–orbit coupling, in the DFT code (9 atoms): 15 s on 4 vCPUs (AMD EPYC).", "CCSD(T) in a triple-zeta basis, and MP2 in a quadruple-zeta one, in the DFT code (9 atoms): 59 s on 16 vCPUs (Intel Xeon)."]}